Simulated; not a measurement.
{"formula": "Ca2LaSbO6", "space_group": "P2_1/c", "property": "point defect", "of": {"defect": "O vacancy", "site_is_one_of": [["O", "4e", 0.1551, 0.0756, 0.278], ["O", "4e", 0.2553, 0.6708, 0.046], ["O", "4e", 0.4191, 0.2249, 0.0838]]}, "method": {"name": "r²SCAN supercell at one k-point, searched from several starting structures in PBEsol, corrected for its size, and set against HSE06's band edges", "program": "VASP 6.6.1, with our DFT code for the band edges and the permittivity, and pydefect 0.10.1 for the correction", "known_error": "Seven anion vacancies' levels were 0.6 eV from measured ones on average; formation energies were 0.5 eV off for Schottky and Frenkel pairs, nearly all in halides, and a like calculation of neutral oxygen vacancies was 0.8 eV off."}, "notes": ["Charges from +2 to 0 were calculated, in a supercell of 80 atoms whose images lie 11.3 Å apart. There, at one mean-value k-point, away from Γ, VASP relaxed five defect structures with PBEsol, and then, with r²SCAN, the best at each charge that the defect held. A relaxation stops, often at its first step in the second functional, once it is predicted to gain under 4 meV more in the first or 8 meV in the second, and that gain is counted. One that runs out of steps may have up to 50 meV left. The size correction (after Kumagai and Oba) uses a static permittivity of 17 to 60 by axis.", "The remaining notes are on the crystal's structure and ground state.", "A real form can lie above another if it is made at high pressure or temperature. DFT can also misrank two forms, as r²SCAN puts rutile above anatase, and hcp Co above bcc.", "The gap in r²SCAN is typically 20 to 30% too narrow, by our tests."], "caution": "Some of these results are doubtful; see the notes after them.", "structure": {"cell": {"a": 5.67, "b": 5.984, "c": 10.044, "beta": 124.73}, "sites": [["Ca", "4e", 0.2497, 0.0488, 0.737], ["La", "2a", 0, 0, 0], ["Sb", "2d", 0.5, 0, 0.5], ["O", "4e", 0.1551, 0.0756, 0.278], ["O", "4e", 0.2553, 0.6708, 0.046], ["O", "4e", 0.4191, 0.2249, 0.0838]], "relaxed_in": "r²SCAN", "starting_structure": "a calculated one from the Materials Project"}, "values": {"stable_charges": null, "transition_levels": null, "formation_energy_with_fermi_level_at_valence_band_top_eV": null, "formation_energy_with_fermi_level_in_mid_gap_eV": null}, "ground_state": {"method": "r²SCAN", "program": "our DFT code", "energy_above_hull_meV_per_atom": 64, "magnetic_order": "none"}, "notes_on_the_results": {"notes": ["The band edges are HSE06's, by our DFT code, 5.3 eV apart. Aligned by the mean electrostatic potential, HSE06's valence-band top lies 0.77 eV below r²SCAN's, and its conduction-band bottom 0.33 eV above r²SCAN's, whose gap is 4.24 eV with the supercell's settings. These values leave out spin–orbit coupling, which hardly changes the ground state's gap. Unless it is said below, a deep level stays put while those edges move, so its depth changes by that edge's shift.", "The defect's levels aren't settled, since at a charge of +2 and 0 the whole cell rearranged. Started from the same rearrangement, the perfect supercell falls by 0.66 eV in PBEsol, so at the search's rough settings the crystal itself isn't stable.", "These further numbers aren't settled. States at a charge of +2 and 0 aren't counted, since the whole cell rearranged. If they are counted, then by r²SCAN's own states, at +2 and 0, (+2/0) lies 2.58 eV above the valence-band top. A rearranged cell's energy may include the 0.66 eV that the perfect supercell gains too. The formation energy in mid-gap is then 0.15 eV, under the conditions of growth that favour the defect most.", "The remaining notes are on the crystal's structure and ground state.", "The crystal lies 64 meV per atom above another structure of this formula, one from the Materials Project in space group Pc."]}, "run_times": {"this_property": ["Our DFT code, r²SCAN single point (20 atoms, 36 k-points): 12 s on 4 vCPUs (AMD EPYC).", "Our DFT code, HSE06 single point with band energies (20 atoms, 24 k-points, bands at 3 k-points): 2.0 min on 16 vCPUs (AMD EPYC).", "Our DFT code, r²SCAN single point with band energies (20 atoms, 80 k-points, bands at 4 k-points): 18 s on 4 vCPUs (AMD EPYC).", "Our DFT code, r²SCAN DFPT Γ-point phonons, permittivity and Born charges with their ground state (20 atoms, 36 k-points, further k-points of its own for the field's response): 47 s on 16 vCPUs (AMD EPYC).", "pydefect, finite-size charge corrections, 3 runs: 2 to 3 s each on 4 vCPUs (AMD EPYC), summing to 8 s.", "Its runs, timed or not, include those on the perfect crystal, and any on an element, but not those behind its hull of competing phases."]}}